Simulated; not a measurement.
{"formula": "LiMgIrO4", "space_group": "Imma", "property": "electric field gradients and quadrupole couplings", "method": {"name": "r²SCAN", "program": "dft", "known_error": "These runs use the DFT code's usual PAW data, as the ground state did."}, "notes": ["The gradients are for atoms at rest. Vzz is the tensor's principal value of largest size. A coupling is the size of eQVzz/h, for the isotope's tabulated quadrupole moment Q (Stone, IAEA, INDC(NDS)-0833, 2021). A site's number counts its element's sites in the structure's order.", "Spin–orbit coupling is left out, which can move the gradients at and beside Ir. In our tests it moved some heavy elements' by next to nothing, and Bi's in Bi₂Se₃ by over half.", "The gradients are those of the magnetic state, whose order, uneven filling of the orbitals or slight distortion can give a site a gradient or an asymmetry that the structure's symmetry forbids. Where it makes a site's atoms differ, the largest is given. An NQR line leaves out the hyperfine field of that order, which would split it.", "The gradient at Ir depends on how its open d shell is filled, which spin–orbit coupling, left out here, can change. In our tests on four salts of Fe with nearly degenerate d orbitals, the splittings were mostly 1.6 to 3 times too large.", "The remaining notes are on the crystal's structure and ground state.", "With spin–orbit coupling a gap in r²SCAN is usually too narrow, so it needn't be nearer the real one than the gap without.", "The magnetic orders were compared without spin–orbit coupling, which is strong on Ir, and can change which is lowest.", "r²SCAN can choose the wrong magnetic order, or give one to a crystal that really has none."], "caution": "Some of these results are doubtful; see the notes after them.", "values": {"sites": {"Li": {"Vzz_1e21_V_per_m2": 0.027, "asymmetry": 0.04, "isotope": "7Li", "quadrupole_coupling_size_MHz": 0.026, "highest_NQR_line_MHz": 0.013}, "Mg": {"Vzz_1e21_V_per_m2": -0.58, "asymmetry": 0.85, "isotope": "25Mg", "quadrupole_coupling_size_MHz": 2.8, "highest_NQR_line_MHz": 0.759}, "Ir": {"Vzz_1e21_V_per_m2": -5.2, "asymmetry": 0.56, "Vzz_axis": "at 69° to its shortest bond (to O)", "isotope": "191Ir", "quadrupole_coupling_size_MHz": 103, "highest_NQR_line_MHz": 53.9}, "O1": {"Vzz_1e21_V_per_m2": 4.92, "asymmetry": 0.16, "isotope": "17O", "quadrupole_coupling_size_MHz": 3.04, "highest_NQR_line_MHz": 0.908}, "O2": {"Vzz_1e21_V_per_m2": -7.82, "asymmetry": 0.85, "isotope": "17O", "quadrupole_coupling_size_MHz": 4.84, "highest_NQR_line_MHz": 1.31}}}, "structure": {"cell": {"a": 5.998, "b": 6.164, "c": 8.308}, "sites": [["Li", "4e", 0, 0.25, 0.6379], ["Mg", "4c", 0.25, 0.25, 0.25], ["Ir", "4a", 0, 0, 0], ["O", "8h", 0, 0.0207, 0.2288], ["O", "8i", 0.217, 0.25, 1.0004]], "relaxed_in": "r²SCAN", "starting_structure": "a calculated one, made by putting other elements into a structure from the Materials Project or the Crystallography Open Database and relaxing it with the learned potential PET-OMat"}, "ground_state": {"method": "r²SCAN", "program": "dft", "energy_above_hull_meV_per_atom": 22, "magnetic_order": "antiferromagnetic"}, "notes_on_the_results": {"notes": ["By Löwdin's projections in the DFT code, Ir's d orbitals hold 6.77 electrons, and dxy + dx²−y² − (dxz + dyz)/2 − dz² is −0.03, with z along the axis of Vzz. These counts move charge from anions to cations, so they compare only between sites with like neighbours, and to about 0.03 electron. A positive imbalance makes Vzz more positive, but uneven p orbitals, which aren't counted, often outweigh it.", "The gradient at Ir is less sure than the known error says.", "Where the asymmetry is near 1, Vzz's sign and axis say little.", "The remaining notes are on the crystal's structure and ground state.", "Without a U, the gap in r²SCAN of a compound with moments on an open d shell can be several times too narrow.", "By the formula's charges, its Ir has four 5d electrons, and in an octahedron spin–orbit coupling usually leaves such an ion with no moment (J = 0). So the real crystal may well have no moments on Ir, and no order of them. In our tests K₂OsBr₆ and Ba₂YIrO₆ kept their moments even with the coupling, though both are really non-magnetic (Warzanowski et al., doi:10.1103/PhysRevB.108.125120, 2023; and Hammerath et al., arXiv:1707.06027, 2017)."]}, "run_times": {"this_property": ["r²SCAN single point with electric field gradients (28 atoms, 144 k-points, spin-polarised): 34 s on 4 vCPUs (Intel Xeon).", "r²SCAN single point (28 atoms, 144 k-points, spin-polarised): 97 s on 16 vCPUs (Intel Xeon).", "Together these used 28 vCPU-minutes."]}}